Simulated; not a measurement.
{"formula": "P", "space_group": "Amm2", "property": "spin–orbit splittings at the band edges", "method": {"name": "r²SCAN with spin–orbit coupling", "program": "dft", "known_error": "In our tests on 11 semiconductors with no atom heavier than tellurium, r²SCAN's split-off energies were typically 5% under the measured ones (in Carrier and Wei, arXiv:cond-mat/0403409), while its gaps are usually too narrow, and its spin splittings have had only one test against measurement (Sakano et al., arXiv:1205.3005)."}, "notes": ["The bands, and so the gap, were made self-consistent with spin–orbit coupling, with no atom moved.", "Coordinates of k are in the reciprocal axes of the conventional cell."], "caution": "The crystal's structure or ground state is in some doubt; see the notes after the results.", "structure": {"cell": {"a": 3.251, "b": 9.983, "c": 7.926}, "sites": [["P", "2a", 0, 0, 0], ["P", "2b", 0.5, 0, 0.1762], ["P", "4d", 0, 0.1173, 0.5223], ["P", "4e", 0.5, 0.1759, 0.3511]], "relaxed_in": "r²SCAN+rVV10", "starting_structure": "a calculated one from the Alexandria database"}, "values": {"r²SCAN_gap_without_the_coupling_eV": 1.05, "r²SCAN_gap_with_the_coupling_eV": 1.05, "valence_top_at": "near k = (0.01, 0, 0.19)", "conduction_bottom_at": "zone-boundary point k = (0.5, 1, 0)", "valence_spin_splitting_meV": 0, "conduction_spin_splitting_meV": 0, "conduction_spin_splitting_coefficient_α_eV_Å": "under 0.05"}, "measured": ["Measured on P (A17, Cmce): band gap 0.3 eV.", "Measured on P (black phosphorus (orthorhombic), Cmce): band gap 0.33 eV (4.4 K, scanning tunneling spectroscopy).", "Measured on P (orthorhombic layered black phosphorus, Cmce): band gap 0.3 eV (electrical measurements)."], "ground_state": {"method": "r²SCAN+rVV10", "program": "dft", "energy_above_hull_meV_per_atom": 61, "magnetic_order": "none"}, "notes_on_the_results": {"notes": ["Without the coupling, neither edge is a threefold level that lies clear of the other bands, so no split-off energy is given.", "Spins at the valence edge: the band's two branches lie within 1 meV of each other. The edge lies 0.149 Å⁻¹ from Γ, where time reversal makes them meet, and 69 meV higher than the band there. That is more than the splitting, so the edge has been moved by something else, and no linear coefficient describes it.", "Spins at the conduction edge: the band's two branches lie within 1 meV of each other. Near the zone-boundary point k = (0.5, 1, 0) they have no splitting that is linear in k, or one with a coefficient under 0.05 eV Å. The fit gives about 0.010, which is too small to be resolved here.", "The remaining notes are on the crystal's structure and ground state.", "The crystal's relaxation moved far from the starting structure.", "The crystal lies 61 meV per atom above another structure of this formula, in space group P2/c, whose strongest bonds, judged by their lengths, form layers.", "At its size, the gap in r²SCAN+rVV10 is typically 20 to 40% too narrow, by our tests, and can be under half the real one."]}, "run_times": {"this_property": ["r²SCAN single point, 2 runs (6 atoms): 5 s (72 k-points) and 11 s (300 k-points) on 4 vCPUs (AMD EPYC).", "r²SCAN single point with band energies, 2 runs (6 atoms, 72 k-points): 7 s (bands at 44 k-points) and 10 s (bands at 104 k-points) on 4 vCPUs (AMD EPYC).", "r²SCAN+SOC single point with band energies (6 atoms, 72 k-points, with a search for the band edges over many further k-points): 8 s on 16 vCPUs (AMD EPYC).", "Together these used 4.3 vCPU-minutes."]}}